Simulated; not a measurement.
{"formula": "TiPt2Au", "space_group": "Pmmn", "property": "optical response and colour of a metal", "method": {"name": "r²SCAN", "program": "dft", "known_error": "In our tests on 21 metals, its reflectance near 633 nm missed the measured one by 4 percentage points in the median, but by 19 to 28 in copper, TiN and AuAl₂, and in an earlier test by 38 in VN."}, "notes": ["The spectrum is that of independent particles, without local fields or spin–orbit coupling. The free electrons' damping isn't calculated, but taken as 0.1 eV. The transitions between bands are smeared by 0.1 eV, and their lifetimes, which would smooth peaks and dips, are left out.", "A reflectance is a flat surface's at normal incidence, and the colour is that of its mirror reflection in daylight. They and ε are means over polarisations. The film is free-standing and has that mean ε, and the sunlight is AM1.5G. The sphere is far smaller than the wavelength, and a value for a range is a mean over photon energy. The dip is the lowest clear local minimum from 390 to 750 nm, and its place is only rough.", "r²SCAN puts the filled d bands of Au too high, so any transitions from them begin too low, in a true metal by some tenths of an eV.", "The lowest plasmon is taken as the first energy at which ε₁ rises through zero with an ε₂ under 2, or under 5 if that zero is sharp. The strongest peak of energy loss can lie far higher. Over 8 eV ε₁ often grazes zero, so the plasmon can be many eV wide, and another zero could have counted. Its energy hasn't been tested against measurement."], "values": {"unscreened_plasma_energy_of_free_electrons_eV": 4.39, "least_unscreened_plasma_energy_over_polarisations_eV": 3.05, "polarisation_of_plasmon_and_onset": "along a", "lowest_plasmon_eV": 11.61, "interband_onset_eV": null, "reflectance_percent": {"450 nm": 56, "550 nm": 55, "633 nm": 59, "650 nm": 58}, "permittivity_at_633_nm": {"ε1": 6.3, "ε2": 33}, "dip_in_reflectance": {"wavelength_nm": 520, "reflectance_percent": 53}, "interband_ε2": {"0.5 eV": 27, "0.75 eV": 29, "1 eV": 28, "1.25 eV": 28, "1.5 eV": 30, "2 eV": 31, "3 eV": 25, "5 eV": 7.3}, "colour_CIELAB": {"L*": 79, "a*": 3, "b*": 0, "C*": 3}, "sunlight_absorbed_by_an_opaque_piece_percent": 42, "daylight_through_a_10_nm_film_percent": 16, "width_of_hyperbolic_range_eV": 0.0, "absorption_of_a_small_sphere_in_water_um2_per_um3": {"400 to 700 nm": 9.0, "700 to 1350 nm": 3.6}, "mean_interband_ε2_from_800_to_2500_nm": 29}, "structure": {"origin_choice": 2, "cell": {"a": 4.6, "b": 5.594, "c": 4.856}, "sites": [["Ti", "2a", 0.25, 0.25, 0.1722], ["Pt", "4e", 0.25, 0.0008, 0.6727], ["Au", "2b", 0.25, 0.75, 0.1664]], "relaxed_in": "r²SCAN", "starting_structure": "a calculated one from the Alexandria database"}, "ground_state": {"method": "r²SCAN", "program": "dft", "energy_above_hull_meV_per_atom": 34, "magnetic_order": "none"}, "notes_on_the_results": {"notes": ["The free electrons' plasma energy is 4.39 eV (5.2 along a, 4.6 along b and 3.1 along c). The plasmon is given for light polarised along a, where the crystal conducts best. That polarisation's ε₁ first rises through zero at 1.36 eV, but with an ε₂ of 27 that is too damped to count as a plasmon. The lowest zero that is sharp, or has little loss, is the plasmon at 11.61 eV.", "Up to 8 eV, the mean ε₂ of the transitions between bands has local peaks of 32 at 1.8 eV and 28 at 3.2 eV. For light polarised along a, the ε₂ of the transitions between bands is already over 1 at 0.3 eV, the lowest energy that is looked at, so no onset is given. A clear window, in which it stays under 1 just above the plasmon, is looked for only where the plasmon lies under 5 eV.", "At 633 nm, depending on the polarisation, it reflects 63% along a, 55% along b and 58% along c, a contrast of 8 points.", "The absorption of a small sphere of it in water has no strong, clear peak between 0.5 and 5 eV, but rises to 68 μm² per μm³ by 5 eV. The sphere's plasmon needs ε₁ near −3.5 and a small ε₂.", "From 0.38 eV to 1.36 eV, ε₁ is negative for one polarisation and positive for another, and that is the widest of several such stretches. But to count as hyperbolic it has to be larger in size than ε₂ in both, and no such range is 0.05 eV wide. Within that stretch it comes nearest at 0.56 eV, where ε is −45 + 53i along a, −25 + 22i along b and 24 + 44i along c."]}, "run_times": {"this_property": ["r²SCAN single point with independent-particle optics (8 atoms, 490 k-points, 245-point k-mesh for the optics, 139 bands, k·p interpolation between the k-points): 1.9 min on 4 vCPUs (AMD EPYC)."]}}